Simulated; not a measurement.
{"formula": "Hf2Ni2Ir", "space_group": "P4/mbm", "property": "Bader charges", "method": {"name": "r²SCAN, with Bader's analysis of the density", "program": "our DFT code", "known_error": "In our tests on over 100 crystals, our DFT code's and VASP's mean charges of an element differed by 0.01 e in the median, and by about 0.3 e at most, in perchlorates, where our DFT code's match a calculation with all the electrons."}, "notes": ["A Bader charge is not an oxidation state: in a salt it's usually smaller, and in an alloy it also counts how the atoms share the space.", "Our own script averages the atoms' charges, and gives any maximum of the density on a bond between two like atoms of a non-metal or metalloid to those atoms.", "Electrons between the atoms, as in an electride, count as an atom's unless the density has a maximum there.", "The values leave out spin–orbit coupling."], "values": {"mean_charges_e": {"Hf": 1.69, "Ni": -0.98, "Ir": -1.43}, "mean_basin_volumes_Å3": {"Hf": 12.5, "Ni": 14.2, "Ir": 22.2}}, "structure": {"cell": {"a": 6.856, "c": 3.217}, "sites": [["Hf", "4g", 0.1824, 0.6824, 0], ["Ni", "4h", 0.3797, 0.8797, 0.5], ["Ir", "2b", 0, 0, 0.5]], "relaxed_in": "r²SCAN", "starting_structure": "a calculated one from the Alexandria database"}, "ground_state": {"method": "r²SCAN", "program": "our DFT code", "energy_above_hull_meV_per_atom": 87, "magnetic_order": "none"}, "run_times": {"this_property": ["Our DFT code, r²SCAN single point with Bader charges (10 atoms, 550 k-points): 64 s on 4 vCPUs (Intel Xeon)."]}}